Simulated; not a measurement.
{"formula": "CsGdZnTe3", "space_group": "Cmcm", "property": "magnetic ordering temperature, exchange couplings and magnons", "method": {"name": "r²SCAN+rVV10 fit to collinear orders' energies, with a classical Monte Carlo", "program": "The DFT code and UppASD 6.0.2", "known_error": "Our tests had too few crystals with such spins to give its error."}, "notes": ["The couplings are from the energies of collinear orders, with the relaxed crystal held. 12 runs were made, in cells of up to 24 atoms. The k-meshes have 12 to 24 points.", "The Curie–Weiss temperature is much rougher than an ordering temperature, and can have the wrong sign where couplings compete.", "A coupling's neighbours are the number of such pairs that an atom of its first site has, on average.", "With the same couplings, quantum spins S would have mean-field and Curie–Weiss temperatures (S + 1)/S times as large as these classical ones.", "The model leaves out the spins' dipolar energy, which matters where they order at a few kelvin.", "The values leave out spin–orbit coupling.", "The remaining notes are on the crystal's structure and ground state.", "The gap in r²SCAN+rVV10 is typically 20 to 30% too narrow, by our tests.", "With spin–orbit coupling a gap in r²SCAN+rVV10 is usually too narrow, so it needn't be nearer the real one than the gap without.", "r²SCAN+rVV10 can choose the wrong magnetic order, or give one to a crystal that really has none."], "caution": "Some of these results are doubtful; see the notes after them.", "structure": {"cell": {"a": 4.413, "b": 16.711, "c": 11.714}, "sites": [["Cs", "4c", 0, 0.2563, 0.25], ["Gd", "4a", 0, 0, 0], ["Zn", "4c", 0, 0.5403, 0.25], ["Te", "4c", 0, 0.9419, 0.25], ["Te", "8f", 0, 0.376, 0.5592]], "relaxed_in": "r²SCAN+rVV10", "starting_structure": "a measured one from the Crystallography Open Database"}, "values": {"neel_temperature_K": 3.7, "mean_field_temperature_K": 9.3, "curie_weiss_temperature_K": -9.3, "model_keeps_the_order": true, "magnon_bandwidth_meV": 0.69, "fastest_magnon_speed_km_per_s": 0.51, "mean_spins_with_what_they_induce_μB": {"Gd": 7.0}, "chief_couplings": [{"pair": "Gd–Gd", "distance_Å": 4.41, "neighbours": 2, "spins": "opposed", "J_meV": -0.36}, {"pair": "Gd–Gd", "distance_Å": 5.86, "neighbours": 2, "spins": "opposed", "J_meV": -0.85}]}, "ground_state": {"method": "r²SCAN+rVV10", "program": "dft", "energy_above_hull_meV_per_atom": 0, "magnetic_order": "antiferromagnetic"}, "notes_on_the_results": {"notes": ["They are fitted to E = −Σ J e·e over pairs of unit vectors, so a positive J favours parallel spins. There are 4 couplings, out to 8.6 Å, which take in those of longer bonds. Of the couplings, 2 are too small to tell from none, and taken as none. The fit misses the energies by 0.14 meV per spin, where those energies span 2.6 meV per spin. So large a misfit could hide weak couplings that matter, so the results are rough.", "All of one atom's couplings add up to: Gd +2.41 meV. In such a sum each counts as positive where it favours this order. In the model, parallel spins lie 2.4 meV per spin above this order, with the structure held.", "In the model this order is stable against every small turn, so no spiral, canting or other order lies lower.", "In one direction its order has next to no stiffness, since its layers or chains are hardly coupled or since couplings cancel, and a lone layer or chain of such spins never quite orders. So the Monte Carlo's figure is only an estimate: the temperature at which the order spreads across the finite sample that was simulated, or across one of its layers. Whether and where the real crystal orders would depend on its anisotropy and on quantum fluctuations, which are left out.", "The magnons are from linear spin-wave theory without anisotropy. The long waves' speed in the slowest direction couldn't be settled.", "The remaining notes are on the crystal's structure and ground state.", "The ground state's band edges weren't searched for again with spin–orbit coupling, so its gap with that may be too wide."]}, "run_times": {"this_property": ["r²SCAN+rVV10 single point, 10 runs (24 atoms, spin-polarised): from 14 s to 30 s (both of those: 12 k-points) on 16 vCPUs (AMD EPYC), summing to 3.1 min.", "r²SCAN+rVV10 single point, 2 runs (12 atoms, 24 k-points, spin-polarised): 18 to 21 s each on 4 vCPUs (AMD EPYC).", "UppASD, classical Heisenberg Monte Carlo temperature scan with the model's ground state and spin waves (4 spins and 8 couplings per cell, supercells of some thousands of spins): 23 s on 16 vCPUs (Intel Xeon).", "Together these used 58 vCPU-minutes."]}}